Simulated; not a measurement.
{"formula": "Ba4FeRe2O12", "space_group": "C2/m", "property": "effective masses", "method": {"name": "r²SCAN+U without spin–orbit coupling or phonons, as the bare bands' conductivity masses, averaged over each edge's carriers at 300 K", "program": "The DFT code and BoltzTraP2 26.3.1"}, "notes": ["A carrier's mass is the harmonic mean over directions.", "The distance to the next band is the least at one k-point, among the states within 0.1 eV of the edge.", "The masses are averaged over magnetic domains.", "Spin–orbit coupling on its heavy atoms can change the masses markedly.", "The moments are held in their order, which a real crystal may have lost at 300 K. Another order, even of nearly the same energy, can halve or double a heavy mass.", "Values are capped at 50 mₑ. A heavier mass is only rough, and the interpolation's noise can make it far too light.", "These masses can depend strongly on the U, and with the same U two codes differed by a quarter in one of our tests. Real carriers in such a crystal may hop as small polarons, which are left out.", "The remaining notes are on the crystal's structure and ground state.", "In our tests on oxides, the gap in r²SCAN with a U missed measured ones by 0.5 eV on average, and was about as often too wide as too narrow.", "r²SCAN+U can choose the wrong magnetic order, or give one to a crystal that really has none.", "With a U, an order of the d orbitals can distort a crystal far more than it really does."], "caution": "Some of these results are doubtful; see the notes after them.", "values": {"electron_mass_mₑ": 2.2, "electron_masses_by_direction_mₑ": {"along a": 1.2, "along b": 2.2, "normal to the ab plane": 14}, "electron_density_of_states_mass_mₑ": 4.0, "effective_density_of_conduction_states_at_300_K_per_cm3": 2e+20, "distance_to_the_next_conduction_band_of_its_spin_eV": 0.1, "hole_mass_mₑ": "over 50", "hole_masses_by_direction_mₑ": {"along b": 29, "along c": "over 50", "normal to the bc plane": "over 50"}, "hole_density_of_states_mass_mₑ": 20, "effective_density_of_valence_states_at_300_K_per_cm3": 2.3e+21, "distance_to_the_next_valence_band_of_its_spin_eV": 1.21}, "structure": {"cell": {"a": 9.86, "b": 5.77, "c": 9.874, "beta": 110.03}, "sites": [["Ba", "4i", 0.1301, 0, 0.3929], ["Ba", "4i", 0.2919, 0, 0.875], ["Fe", "2a", 0, 0, 0], ["Re", "4i", 0.4184, 0, 0.2588], ["O", "4i", 0.2137, 0, 0.1305], ["O", "4i", 0.3906, 0, 0.6362], ["O", "8j", 0.0486, 0.2681, 0.867], ["O", "8j", 0.1276, 0.268, 0.6376]], "relaxed_in": "r²SCAN+U (U = 2.5 eV on Fe)", "starting_structure": "a guess, made by putting other elements into another crystal's structure, and relaxing or resizing it with learned potentials"}, "ground_state": {"method": "r²SCAN+U", "program": "dft", "energy_above_hull_meV_per_atom": 0, "magnetic_order": "antiferromagnetic"}, "notes_on_the_results": {"notes": ["Holes: 29.3 mₑ along b, 300 along c and 1700 normal to the bc plane, with a harmonic mean of 79. Their density-of-states mass, with all bands and valleys, is 20.4 mₑ. At the edge's own wavevector, the next band of its spin lies 1.32 eV lower. Among the states within 0.1 eV of the edge, that vertical distance falls to about 1.21 eV.", "The magnetic cell is twice as large as the crystal's primitive cell. That folds the bands, so the next band can be the same one, brought from another wavevector.", "The remaining notes are on the crystal's structure and ground state.", "The crystal's relaxation began in space group R-3m with 19 atoms in the primitive cell, and didn't keep that symmetry."], "on_the_method": {"known_error": "We have no test on magnets or on bands as narrow as its holes', whose masses depend strongly on the functional and the U, and whose real carriers often hop as small polarons."}}, "run_times": {"this_property": ["r²SCAN+U single point with band energies, 6 runs (38 atoms, 96 k-points, spin-polarised): from 2.1 min (bands at 2 k-points) to 7.6 min (bands at 320 k-points) on 16 vCPUs (Intel Xeon), summing to 30 min.", "BoltzTraP2, band interpolation and Boltzmann transport (38 atoms, 16 bands, 589 irreducible k-points): 7 s on 4 vCPUs (AMD EPYC).", "Together these used 8.1 vCPU-hours."]}}